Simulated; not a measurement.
{"formula": "Y2Sc4In3C3", "space_group": "C2/c", "property": "plasma frequency and Fermi velocity", "method": {"name": "r²SCAN", "program": "The DFT code and BoltzTraP2 26.3.1", "known_error": "In our tests on 28 metals, its plasma frequencies missed the measured ones by 13% in the median and were mostly too high, most of all in the magnets Fe and FeSn, at 1.7 and 2.6 times the measured."}, "notes": ["BoltzTraP2 interpolated the bands from 2440 irreducible k-points. The sums over the Fermi surface are at 300 K, without spin–orbit coupling. The plasma frequency is Drude's, unscreened. All electrons are taken to have one mean free path λ, which isn't calculated. Correlations that make electrons heavier are left out."], "structure": {"cell": {"a": 10.327, "b": 5.967, "c": 15.694, "beta": 102.72}, "sites": [["Y", "8f", 0.0491, 0.0819, 0.9025], ["Sc", "8f", 0.1085, 0.4128, 0.0751], ["Sc", "8f", 0.2269, 0.4186, 0.4249], ["In", "4e", 0, 0.4822, 0.25], ["In", "8f", 0.2179, 0.1346, 0.2499], ["C", "4c", 0.25, 0.25, 0], ["C", "8f", 0.085, 0.255, 0.4999]], "relaxed_in": "r²SCAN", "starting_structure": "a calculated one from the Open Quantum Materials Database"}, "values": {"plasma_frequency_eV": 2.55, "rms_fermi_velocity_1e5_m_per_s": 3.14, "resistivity_times_mean_free_path_1e-16_ohm_m2": 30.9, "lowest_plasma_frequency_eV": 0.92, "highest_plasma_frequency_eV": 3.08, "resistivity_times_mean_free_path_along_best_axis_1e-16_ohm_m2": 22.4, "resistivity_times_mean_free_path_along_worst_axis_1e-16_ohm_m2": 104}, "ground_state": {"method": "r²SCAN", "program": "dft", "energy_above_hull_meV_per_atom": 41, "magnetic_order": "none"}, "notes_on_the_results": {"notes": ["The plasma frequency is 3.08 eV along a, 3.04 along b and 0.92 normal to the ab plane, with a root mean square of 2.55. On their own k-mesh, these sums have 0.50 states per eV and atom at the Fermi level.", "The resistivity times λ is 22.4 × 10⁻¹⁶ Ω m² at 3° from a, 23.3 along b and 104 at 3° from the normal to the ab plane, with a harmonic mean of 30.9."]}, "run_times": {"this_property": ["r²SCAN single point with band energies, 10 runs (24 atoms, 98 k-points): from 23 s (bands at 50 k-points) to 5.0 min (bands at 320 k-points) on 16 vCPUs, summing to 18 min.", "BoltzTraP2, band interpolation and Boltzmann transport, 5 runs (24 atoms, 8 bands): from 3 s (50 irreducible k-points) to 30 s (2,440 irreducible k-points) on 4 vCPUs (AMD EPYC), summing to 47 s.", "Together these used 4.8 vCPU-hours."]}}